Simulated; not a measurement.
{"formula": "BaSc3(BO3)4", "space_group": "R32", "property": "a calculation that gave no result", "of": {"calculation": "the phonons' Boltzmann equation", "settings": {"functional": "r2SCAN", "temperature": 300, "grain": 100}}, "method": {"name": "the phonons' Boltzmann equation, for the crystal as relaxed in r²SCAN", "program": "dft"}, "notes": ["The remaining notes are on the crystal's structure and ground state.", "Without a U, r²SCAN can turn an insulating oxide or halide with moments into a metal.", "r²SCAN can give a metal moments that are too large, or that the real one lacks, and can choose the wrong order."], "caution": "The crystal's structure or ground state is in some doubt; see the notes after the results.", "structure": {"cell": {"a": 9.891, "c": 8.246}, "sites": [["Ba", "3a", 0, 0, 0], ["Sc", "9d", 0.5541, 0, 0], ["B", "3b", 0, 0, 0.5], ["B", "9e", 0.4439, 0, 0.5], ["O", "9e", 0.5842, 0, 0.5], ["O", "9e", 0.8604, 0, 0.5], ["O", "18f", 0.0251, 0.2234, 0.196]], "relaxed_in": "r²SCAN", "starting_structure": "a calculated one from the Alexandria database"}, "ground_state": {"method": "r²SCAN", "program": "dft", "energy_above_hull_meV_per_atom": 48, "magnetic_order": "ferromagnetic", "kind_of_order_is_decided_in_this_method": false}, "notes_on_the_results": {"notes": ["The conductivity isn't settled, since in 1 of the first 2 pairs of displaced supercells the electrons settled with other magnetic moments than the crystal's at rest. The supercells have other k-points and another smearing than the ground state, which can change a metal's moments too.", "The remaining notes are on the crystal's structure and ground state.", "The magnetic order is undecided, since the lowest states are too close to rank with confidence.", "The ground state's Fermi level lies about 0.4 eV below a gap of about 4.6 eV, with 1 hole between them for every 20 atoms. A functional without exact exchange, or a high symmetry, can spread out a carrier that the real crystal traps."]}, "run_times": {"this_calculation": ["Drawing of randomly displaced supercells: 2 s on 4 vCPUs (AMD EPYC).", "r²SCAN single point, 4 runs (spin-polarised): from 29 s (60 atoms, 3×3×3 k-mesh) to 46 s (100 atoms, 16 k-points) on 16 vCPUs (AMD EPYC), summing to 2.5 min.", "Together these used 40 vCPU-minutes."]}}